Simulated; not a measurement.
{"formula": "Fe2SbCl8", "space_group": "C2/m", "property": "electric field gradients and quadrupole couplings", "method": {"name": "r²SCAN+U+rVV10 (U = 2.5 eV on Fe)", "program": "dft", "known_error": "In our tests on 74 crystals, none a known magnet or with a U, 83 quadrupole couplings lay typically 10% from the measured ones, but small ones can be far off, and in four salts with nearly degenerate d orbitals Fe's Mössbauer splittings were mostly 1.6 to 3 times too large."}, "notes": ["The gradients are for atoms at rest. Vzz is the tensor's principal value of largest size. A coupling is the size of eQVzz/h, for the isotope's tabulated quadrupole moment Q (Stone, IAEA, INDC(NDS)-0833, 2021). A site's number counts its element's sites in the structure's order.", "Spin–orbit coupling is left out, which can move the gradients at and beside Sb. In our tests it moved some heavy elements' by next to nothing, and Bi's in Bi₂Se₃ by over half.", "The gradients are those of the magnetic state, whose order, uneven filling of the orbitals or slight distortion can give a site a gradient or an asymmetry that the structure's symmetry forbids. Where it makes a site's atoms differ, the largest is given. An NQR line leaves out the hyperfine field of that order, which would split it.", "The remaining notes are on the crystal's structure and ground state.", "In our tests on five chlorides and bromides, the gap in r²SCAN with a U was up to 1.5 eV too narrow.", "r²SCAN+U+rVV10 can choose the wrong magnetic order, or give one to a crystal that really has none."], "caution": "Some of these results are doubtful; see the notes after them.", "structure": {"cell": {"a": 12.993, "b": 7.312, "c": 6.219, "beta": 94.71}, "sites": [["Fe", "4i", 0.1872, 0, 0.6125], ["Sb", "2a", 0, 0, 0], ["Cl", "4i", 0.1768, 0, 0.2422], ["Cl", "4i", 0.3485, 0, 0.7358], ["Cl", "8j", 0.0874, 0.2295, 0.749]], "relaxed_in": "r²SCAN+U+rVV10 (U = 2.5 eV on Fe)", "starting_structure": "a calculated one from the Alexandria database"}, "values": {"sites": {"Fe": {"Vzz_1e21_V_per_m2": 9.97, "asymmetry": 0.66}, "Sb": {"Vzz_1e21_V_per_m2": -5.98, "asymmetry": 0.19, "isotope": "121Sb", "quadrupole_coupling_size_MHz": 78.5, "highest_NQR_line_MHz": 23.4}, "Cl1": {"Vzz_1e21_V_per_m2": 13.3, "asymmetry": 0.69, "Vzz_axis": "at 38° to its shortest bond (to Fe)", "isotope": "35Cl", "quadrupole_coupling_size_MHz": 26.3, "highest_NQR_line_MHz": 14.2}, "Cl2": {"Vzz_1e21_V_per_m2": 9.39, "asymmetry": 0.07, "Vzz_axis": "towards a neighbouring Fe", "isotope": "35Cl", "quadrupole_coupling_size_MHz": 18.6, "highest_NQR_line_MHz": 9.29}, "Cl3": {"Vzz_1e21_V_per_m2": 12.3, "asymmetry": 0.91, "Vzz_axis": "at 72° to its shortest bond (to Fe)", "isotope": "35Cl", "quadrupole_coupling_size_MHz": 24.3, "highest_NQR_line_MHz": 13.8}}}, "ground_state": {"method": "r²SCAN+U+rVV10", "program": "dft", "energy_above_hull_meV_per_atom": 129, "magnetic_order": "antiferromagnetic"}, "notes_on_the_results": {"notes": ["By Löwdin's projections, Cl1's p orbital along the axis of Vzz holds 1.67 electrons, and the two across it 1.90 each on average; Cl2's p orbital along the axis of Vzz holds 1.76 electrons, and the two across it 1.92 each on average; Cl3's p orbital along the axis of Vzz holds 1.65 electrons, and the two across it 1.88 each on average. These counts move charge from anions to cations, so they compare only between sites with like neighbours, and to about 0.03 electron. In our tests such counts followed large changes of a gradient, but not always those of about 10%.", "Where the asymmetry is near 1, Vzz's sign and axis say little.", "The remaining notes are on the crystal's structure and ground state.", "The electrons with a U may settle in several states, and this is the lowest that a search found in this cell."]}, "run_times": {"this_property": ["r²SCAN+U+rVV10 single point with electric field gradients (22 atoms, 72 k-points, spin-polarised): 25 s on 16 vCPUs (AMD EPYC).", "r²SCAN+U+rVV10 single point (22 atoms, 72 k-points, spin-polarised): 81 s on 16 vCPUs (Intel Xeon).", "Together these used 28 vCPU-minutes."]}}